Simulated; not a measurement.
{"material": "Hf0.5Zr0.5O2 with Sr on 6.25% of the cation sites and compensating vacancies on 3.12% of the O sites, as a (001) film at 0% biaxial strain", "series": ["Hf0.5Zr0.5O2 with n Sr on cation sites and n anion vacancies, in a cell of 32 formula units, as a (001) film at 0% strain: the number n changes", "Fluorite oxides with 2 Sr on cation sites and 2 anion vacancies, in a cell of 32 formula units, as a (001) film at 0% strain: the host changes", "Hf0.5Zr0.5O2 with 2 X on cation sites and 2 anion vacancies, in a cell of 32 formula units, as a (001) film at 0% strain: the element X changes", "Hf0.5Zr0.5O2 with 2 Sr on cation sites and 2 anion vacancies, in a cell of 32 formula units, as a (001) film: the strain changes"], "method": "Plane-wave PAW DFT in our DFT code, with static nuclei, in a neutral periodic cell of 32 formula units, Hf15Zr15Sr2O62. Structures were searched with the learned potential PET-MAD, which also proposed the steps, and relaxed on r²SCAN+rVV10's forces at the k-point (¼, ¼, ¼). Values in r²SCAN, PBEsol and LDA are each relaxed again in that functional, on its own lattice, and HSE06's are single points on the r²SCAN+rVV10 structures. Energies, gaps and charges are taken on four k-points that include Γ, after a search for lower electronic states, which also tries spin in the main method, and in the others if the gap is narrow. A gap is between the last filled and the first empty level there, a defect's included. The smooth cutoff is centred at 570 eV, or 510 eV in HSE06. The film is a bulk cell with no surfaces, whose plane is held at this strain from the same composition's stress-free polar phase (positive is tensile). It can stretch and shear out of that plane. The polar phase's long axis is a, its polar and spacer layers alternate along b, and its polar axis is c. Space groups are those of the pure oxides. The starting state was tested for a plateau by relaxing its atoms further, towards 0.001 eV/Å, and then its cell if they moved, and any fall of over 0.5 meV per formula unit was kept. The reversed states and any minimum on a route weren't tested so. The cations are in one fixed quasi-random arrangement. Coordinations are Hoppe's effective ones, with their weighted bond lengths. The dopants' and vacancies' sites aren't searched again in the reversed state, so it can differ in energy. Uniform reversal is a climbing elastic band on which the rows of anions along c are held in step, as is the ions' net shift along a and b. The atoms are otherwise free. A barrier is its top over the starting state. That top wasn't tested for a second unstable direction, so a lower way may lie beside it. The polarisation is half the charge that a reversal moves along c, by Berry phases. Those phases, and the images' and the reversed state's energies, are at (¼, ¼, ¼). The steepest slope is the field along c at which the band's own path would run downhill throughout. Nothing is relaxed in a field, so it only estimates the intrinsic coercive field. Real films switch by nuclei and moving walls, at lower fields. The free path holds no atoms, and its barrier depends on the cell's size. It was searched with PET-MAD, on which its way between the saddles rests. The other methods have only the saddle that is highest in the main one.", "known_errors": ["The checks against measurements give mean differences, for r²SCAN+rVV10 unless another method is named. Our marks were set beforehand. A value's is in brackets, and changes between compositions or stresses have to be within 50% of their size, with 80% going the right way.", "The polarisation by the tetragonal route, against spontaneous ones inferred from Y-doped HfO2 films: 12% off on 3 values (mark 20%). This met our marks.", "That polarisation, against √3 times the remanent one of (111) HfO2 films with Ce, Y or Zr: 2.1 times as large on 5 values (mark 20%); the changes are 46% off; 2 of 2 go the right way. This missed our marks. A remanent value counts only the part of a film that is polar and switches.", "The steepest slope of a uniform reversal's energy against its polarisation, on the route where it's least, against the coercive fields along c of (111) HfO2 films with Ce, Y or Zr: 7.7 times as large on 5 values (mark 50%). This missed our marks. Films switch by nuclei and moving walls.", "Barriers have no measured values. Other dopants weren't checked, nor the effects of vacancies or strain.", "VASP's r²SCAN+rVV10 differs by 4% on 22 barriers (of 74 meV per formula unit on average).", "In undoped crystals, on 24 barriers (of 106 meV per formula unit on average), the differences from the RPA are 5% for r²SCAN+rVV10, 7% for r²SCAN, 5% for PBEsol, 9% for LDA and 12% for HSE06.", "The free path is searched twice, the second time harder, and the lower sound one is kept. ", "Our DFT code warns that the Berry phases' mesh is coarse, but 2×2×4 k-points changed 15 polarisations by 0.3% at most.", "Another quasi-random arrangement of the dopants changed 48 uniform barriers by 11% on average, and 37 meV per formula unit at most."], "doubts": ["Some of these results are doubtful; see the notes after them."], "starting_state": {"r²SCAN+rVV10": {"a_b_c_A": [5.275, 5.046, 5.113], "volume_per_cation_site_A3": 34.02, "by_element": {"Sr": {"coordination": 6.2, "bond_A": 2.452, "bader_charge_e": 1.6}, "Hf": {"coordination": 6.6, "bond_A": 2.126, "bader_charge_e": 2.72}, "Zr": {"coordination": 6.4, "bond_A": 2.138, "bader_charge_e": 2.68}, "O": {"coordination": 3.3, "bond_A": 2.134, "bader_charge_e": -1.36}}, "mean_anion_shifts_from_fluorite_A": {"tetragonal_along_a": 0.344, "polar_along_c": 0.276, "antipolar_along_c": 0.275}, "mean_stress_in_the_plane_GPa": 0.1}, "gap_eV": {"r²SCAN+rVV10": 4.01, "HSE06": 5.11}}, "uniform_reversal": {"by the tetragonal structure": {"motion": "The threefold oxygens go back through their fluorite sites, and the same layers end polar.", "no_band_to_a_reversed_state": "In r²SCAN+rVV10 the reversed state relaxed to a structure nearer to the tetragonal phase. It ended 0.35 Å rms from the pure tetragonal phase, with 3 atoms over 0.7 Å from its sites, and 20% of the way to the antipolar phase.", "r²SCAN+rVV10": {"tetragonal_minimum": "a distorted one, in which only 31% of the Hf and Zr that could have eight bonds keep them", "anions'_mean_travel_against_the_cations_A": 0.232, "effective_charge_of_an_anion_over_that_travel_e": -1.97, "images": {"charge_switched_uC_per_cm2": [0.0, 5.5, 11.8, 19.1, 27.3, 34.9, 41.6], "energy_meV_per_formula_unit": [0.0, 6.3, 16.0, 24.9, 28.1, 24.4, 18.0], "largest_force_left_eV_per_A": 0.04}}, "top": {"r²SCAN+rVV10": {"a_b_c_A": [5.275, 5.046, 5.115], "angles_deg": [90.8, 90.8, 90.0], "volume_per_cation_site_A3": 34.02, "by_element": {"Sr": {"coordination": 7.3, "bond_A": 2.488, "bader_charge_e": 1.59}, "Hf": {"coordination": 6.3, "bond_A": 2.118, "bader_charge_e": 2.72}, "Zr": {"coordination": 6.4, "bond_A": 2.141, "bader_charge_e": 2.69}, "O": {"coordination": 3.2, "bond_A": 2.135, "bader_charge_e": -1.36}}, "mean_anion_shifts_from_fluorite_A": {"tetragonal_along_a": 0.299, "polar_along_c": 0.122, "antipolar_along_c": 0.122}, "mean_stress_in_the_plane_GPa": 0.0}, "gap_eV": {"r²SCAN+rVV10": 4.34, "HSE06": 5.47}}}, "with the layers changing roles": {"motion": "The spacer layers turn polar as the polar ones turn into spacers. Halfway is the Pbcn structure, or the tetragonal one where the antipolar shift vanishes.", "barrier_meV_per_formula_unit": {"r²SCAN+rVV10": 61.9, "r²SCAN": 57.9, "LDA": 54.5, "HSE06": 56.5}, "polarisation_uC_per_cm2": {"r²SCAN+rVV10": 41.3, "r²SCAN": 39.9, "LDA": 39.4}, "steepest_slope_as_a_field_there_and_back_MV_per_cm": {"r²SCAN+rVV10": [6.5, 3.4], "r²SCAN": [6.6, 3.6], "LDA": [6.6, 3.2]}, "reversed_state's_energy_meV_per_formula_unit": {"r²SCAN+rVV10": 53.8, "r²SCAN": 50.1, "LDA": 49.7}, "antipolar_shift_near_halfway_A": {"r²SCAN+rVV10": 0.08, "r²SCAN": 0.08, "LDA": 0.08}, "r²SCAN+rVV10": {"anions'_mean_travel_against_the_cations_A": 0.457, "effective_charge_of_an_anion_over_that_travel_e": -1.98, "images": {"charge_switched_uC_per_cm2": [0.0, 5.4, 11.4, 17.3, 22.1, 26.0, 31.5, 39.0, 48.0, 56.7, 64.4, 73.3, 82.6], "energy_meV_per_formula_unit": [0.0, 5.1, 12.9, 21.0, 27.4, 32.0, 37.5, 43.8, 51.0, 58.4, 61.8, 57.1, 53.8], "largest_force_left_eV_per_A": 0.04}}, "top": {"r²SCAN+rVV10": {"a_b_c_A": [5.275, 5.046, 5.125], "angles_deg": [90.6, 90.8, 90.0], "volume_per_cation_site_A3": 34.1, "by_element": {"Sr": {"coordination": 6.7, "bond_A": 2.441, "bader_charge_e": 1.59}, "Hf": {"coordination": 6.2, "bond_A": 2.115, "bader_charge_e": 2.72}, "Zr": {"coordination": 6.2, "bond_A": 2.131, "bader_charge_e": 2.69}, "O": {"coordination": 3.2, "bond_A": 2.131, "bader_charge_e": -1.36}}, "mean_anion_shifts_from_fluorite_A": {"tetragonal_along_a": 0.299, "polar_along_c": -0.076, "antipolar_along_c": 0.138}, "mean_stress_in_the_plane_GPa": -0.8}, "gap_eV": {"r²SCAN+rVV10": 4.25, "HSE06": 5.36}}}, "across the cation planes": {"motion": "The threefold oxygens go on through a plane of cations, by the Pbcm structure. That moves charge the opposite way to the other two routes.", "barrier_meV_per_formula_unit": {"r²SCAN+rVV10": 133.1, "r²SCAN": 142.0, "PBEsol": 133.7, "LDA": 133.5, "HSE06": 155.7}, "polarisation_uC_per_cm2": {"r²SCAN+rVV10": 62.3, "r²SCAN": 63.6, "PBEsol": 62.6, "LDA": 62.5}, "steepest_slope_as_a_field_there_and_back_MV_per_cm": {"r²SCAN+rVV10": [17.1, 17.4], "r²SCAN": [17.8, 18.0], "PBEsol": [17.4, 17.7], "LDA": [17.8, 18.2]}, "reversed_state's_energy_meV_per_formula_unit": {"r²SCAN+rVV10": 0.7, "r²SCAN": 0.7, "PBEsol": 0.6, "LDA": 0.4}, "r²SCAN+rVV10": {"anions'_mean_travel_against_the_cations_A": 0.68, "effective_charge_of_an_anion_over_that_travel_e": -2.01, "images": {"charge_switched_uC_per_cm2": [0.0, 6.9, 16.2, 28.5, 44.4, 62.3, 79.3, 94.7, 107.3, 117.4, 124.7], "energy_meV_per_formula_unit": [0.0, 7.4, 37.1, 79.0, 117.7, 133.1, 120.2, 85.0, 41.2, 8.6, 0.7], "largest_force_left_eV_per_A": 0.03}}, "top": {"r²SCAN+rVV10": {"a_b_c_A": [5.275, 5.046, 5.031], "angles_deg": [90.0, 89.8, 90.0], "volume_per_cation_site_A3": 33.47, "by_element": {"Sr": {"coordination": 6.4, "bond_A": 2.485, "bader_charge_e": 1.6}, "Hf": {"coordination": 6.2, "bond_A": 2.114, "bader_charge_e": 2.71}, "Zr": {"coordination": 6.1, "bond_A": 2.125, "bader_charge_e": 2.67}, "O": {"coordination": 3.0, "bond_A": 2.115, "bader_charge_e": -1.35}}, "mean_anion_shifts_from_fluorite_A": {"tetragonal_along_a": 0.337, "polar_along_c": 0.606, "antipolar_along_c": 0.606}, "mean_stress_in_the_plane_GPa": 0.3}, "gap_eV": {"r²SCAN+rVV10": 3.97, "HSE06": 5.01}}}}, "easiest_uniform_route": {"r²SCAN+rVV10": "with the layers changing roles", "r²SCAN": "with the layers changing roles", "LDA": "with the layers changing roles", "HSE06": "with the layers changing roles"}, "lowest_free_path_found": {"search": "PET-MAD relaxed 8 paths, towards 2 reversed states. The one that was kept, by its r²SCAN+rVV10 top, began as the route across the cation planes, taken by single rows of oxygen. It has 8 high summits in PET-MAD, of which r²SCAN+rVV10 refined 1.", "barrier_meV_per_formula_unit": {"r²SCAN+rVV10": 24.8, "r²SCAN": 30.0, "PBEsol": 27.0, "LDA": 24.9, "HSE06": 35.1}, "PET-MAD": {"deepest_well_on_the_way_under_both_polar_states_meV_per_formula_unit": 19}, "r²SCAN+rVV10": {"barrier_eV_per_cell": 0.79, "barrier_over_the_lowest_uniform_one": 0.4, "rows_of_oxygen_at_the_top": {"under a fifth of the way": 2, "on their way": 2, "over four fifths of the way": 4}}, "top": {"r²SCAN+rVV10": {"a_b_c_A": [5.275, 5.046, 5.09], "angles_deg": [89.8, 89.8, 90.0], "volume_per_cation_site_A3": 33.86, "by_element": {"Sr": {"coordination": 6.2, "bond_A": 2.471, "bader_charge_e": 1.6}, "Hf": {"coordination": 6.5, "bond_A": 2.123, "bader_charge_e": 2.71}, "Zr": {"coordination": 6.5, "bond_A": 2.148, "bader_charge_e": 2.68}, "O": {"coordination": 3.3, "bond_A": 2.136, "bader_charge_e": -1.36}}, "mean_anion_shifts_from_fluorite_A": {"tetragonal_along_a": 0.334, "polar_along_c": 0.741, "antipolar_along_c": 0.737}, "mean_stress_in_the_plane_GPa": 2.0}, "gap_eV": {"r²SCAN+rVV10": 4.24, "HSE06": 5.35}}}, "changes": {"from": "Hf0.5Zr0.5O2 with Sr on 6.25% of the cation sites and compensating vacancies on 3.12% of the O sites, stress-free", "the barrier to uniform reversal with the layers changing roles, in meV per formula unit": {"r²SCAN+rVV10": 4.8, "r²SCAN": 3.8, "HSE06": 5.4, "methods_agree_on_the_sign": "yes among these, but there is no value in PBEsol and LDA", "note": "The other case's record lists a doubt on this."}, "the barrier to uniform reversal across the cation planes, in meV per formula unit": {"r²SCAN+rVV10": 2.6, "r²SCAN": 2.6, "PBEsol": 2.6, "LDA": 2.9, "HSE06": 2.1, "methods_agree_on_the_sign": "yes"}, "the barrier on the lowest free path found, in meV per formula unit": {"r²SCAN+rVV10": 2.2, "r²SCAN": 2.0, "PBEsol": 1.9, "LDA": 1.8, "HSE06": 0.7, "methods_agree_on_the_sign": "too close to tell"}, "the polarisation that reverses across the cation planes, in μC/cm²": {"r²SCAN+rVV10": -0.1, "r²SCAN": 0.1, "PBEsol": 0.1, "LDA": 0.0, "methods_agree_on_the_sign": "too close to tell"}}, "r²SCAN+rVV10_structure_at_the_top_with_the_layers_changing_roles": {"cell_A": [[10.549, 0.0, 0.0], [0.0, 10.091, 0.0], [-0.136, -0.115, 10.249]], "fractional_positions": {"Sr": "0.9947 0.9824 0.0142; 0.2546 0.4914 0.2610", "Hf": "0.0106 0.0035 0.5256; 0.9926 0.2647 0.7785; 0.0202 0.4887 0.5169; 0.9882 0.7582 0.2833; 0.2622 0.2608 0.5265; 0.2602 0.7522 0.5182; 0.4927 0.2472 0.2826; 0.4913 0.2663 0.7810; 0.5047 0.5226 0.0138; 0.5078 0.5020 0.5244; 0.4959 0.7630 0.2840; 0.7452 0.0129 0.7603; 0.7556 0.2446 0.0150; 0.7610 0.2646 0.5292; 0.7510 0.7502 0.0328", "Zr": "0.9816 0.2518 0.2732; 0.0097 0.5028 0.0258; 0.0108 0.7332 0.7451; 0.2317 0.9959 0.2783; 0.2426 0.9922 0.7662; 0.2338 0.2240 0.0029; 0.2425 0.4962 0.7861; 0.2656 0.7643 0.0309; 0.5010 0.0180 0.0286; 0.5057 0.0043 0.5269; 0.4972 0.7544 0.7652; 0.7417 0.0095 0.2687; 0.7333 0.5000 0.2785; 0.7476 0.5095 0.7816; 0.7578 0.7560 0.5209", "O": "0.1521 0.1087 0.1325; 0.0737 0.1048 0.3697; 0.1720 0.1074 0.6141; 0.1098 0.1232 0.8670; 0.0879 0.3572 0.1410; 0.1343 0.3553 0.4089; 0.1095 0.3680 0.6532; 0.1399 0.3656 0.8985; 0.1700 0.6014 0.0800; 0.0890 0.6209 0.3861; 0.1617 0.6213 0.6340; 0.0769 0.5886 0.8543; 0.1203 0.8427 0.1604; 0.1434 0.8713 0.4055; 0.1077 0.8731 0.6428; 0.1527 0.8525 0.8830; 0.3972 0.1754 0.1198; 0.3334 0.1457 0.3728; 0.4178 0.1488 0.6298; 0.3539 0.1260 0.8755; 0.4015 0.3760 0.4121; 0.3559 0.3874 0.6586; 0.3875 0.3810 0.9160; 0.4124 0.6558 0.1310; 0.3572 0.6511 0.3875; 0.4114 0.6384 0.6306; 0.3547 0.6342 0.8815; 0.3589 0.9104 0.1480; 0.3937 0.8929 0.4005; 0.3590 0.8813 0.6485; 0.4168 0.8798 0.9029; 0.6385 0.1429 0.1429; 0.5862 0.1081 0.3805; 0.6604 0.1287 0.6271; 0.6024 0.1374 0.8873; 0.5343 0.4059 0.1696; 0.6446 0.3674 0.4025; 0.6054 0.3821 0.6585; 0.6420 0.3919 0.9109; 0.6554 0.6183 0.1332; 0.5936 0.6198 0.3886; 0.6602 0.6271 0.6391; 0.6071 0.6427 0.8897; 0.5997 0.8818 0.1453; 0.6460 0.8707 0.3964; 0.6080 0.8836 0.6540; 0.6982 0.9000 0.9108; 0.8786 0.1365 0.1415; 0.8312 0.1450 0.3880; 0.9142 0.1428 0.6319; 0.8533 0.1367 0.8766; 0.8235 0.3821 0.1475; 0.8905 0.3921 0.3989; 0.8579 0.3887 0.6555; 0.8881 0.3863 0.9008; 0.9136 0.6390 0.1310; 0.8320 0.6489 0.3696; 0.9097 0.6340 0.6105; 0.8506 0.6688 0.8762; 0.8468 0.8729 0.1596; 0.8942 0.8875 0.4093; 0.8626 0.8818 0.6694"}}, "notes_on_the_results": {"doubts": ["In PBEsol, the reversed state of the route with the layers changing roles distorted past our own limits for counting it as that phase, or changed its variant. It ended 0.36 Å rms from the pure polar phase, with 3 atoms over 0.7 Å from its sites, and 34% of the way to the monoclinic phase."]}, "run_times": ["tighter r²SCAN+rVV10 relaxations of the phases in our DFT code, 6 runs (94 atoms): 64 to 94 s each on 8 vCPUs (AMD EPYC, AMD EPYC 9755).", "one route's r²SCAN+rVV10 relaxations and elastic bands in our DFT code, with starts and steps from PET-MAD, 3 runs (94 atoms): 797 to 1,243 s each on 8 vCPUs (AMD EPYC 9755).", "a search for paths with PET-MAD, and its r²SCAN+rVV10 saddles in our DFT code, 2 runs (94 atoms): 990 to 2,137 s each on 16 vCPUs (AMD EPYC 9755).", "r²SCAN+rVV10 single points in our DFT code, with a search for lower electronic states and Bader charges (94 atoms): 1,700 s on 8 vCPUs (AMD EPYC 9755).", "the phases, bands and saddle relaxed again in r²SCAN, in our DFT code, with steps from PET-MAD (94 atoms): 1,753 s on 8 vCPUs (AMD EPYC 9755).", "tighter r²SCAN relaxations of the phases in our DFT code (94 atoms): 325 s on 8 vCPUs (AMD EPYC 9755).", "r²SCAN single points in our DFT code, with a search for lower electronic states (94 atoms): 905 s on 8 vCPUs (AMD EPYC 9755).", "the phases, bands and saddle relaxed again in PBEsol, in our DFT code, with steps from PET-MAD (94 atoms): 801 s on 8 vCPUs (AMD EPYC 9755).", "tighter PBEsol relaxations of the phases in our DFT code (94 atoms): 222 s on 8 vCPUs (AMD EPYC 9755).", "PBEsol single points in our DFT code, with a search for lower electronic states (94 atoms): 190 s on 8 vCPUs (AMD EPYC 9755).", "the phases, bands and saddle relaxed again in LDA, in our DFT code, with steps from PET-MAD (94 atoms): 1,665 s on 8 vCPUs (AMD EPYC 9755).", "tighter LDA relaxations of the phases in our DFT code (94 atoms): 206 s on 8 vCPUs (AMD EPYC 9755).", "LDA single points in our DFT code, with a search for lower electronic states (94 atoms): 211 s on 8 vCPUs (AMD EPYC 9755).", "HSE06 single points in our DFT code, with a search for lower electronic states, 2 runs (94 atoms): 14 to 73 s each on one H100.", "r²SCAN+rVV10 single points in our DFT code, with a search for lower electronic states and Berry phases (94 atoms): 2,289 s on 8 vCPUs (AMD EPYC 9755).", "r²SCAN single points in our DFT code, with a search for lower electronic states and Berry phases (94 atoms): 1,364 s on 8 vCPUs (AMD EPYC 9755).", "PBEsol single points in our DFT code, with a search for lower electronic states and Berry phases (94 atoms): 200 s on 8 vCPUs (AMD EPYC 9755).", "LDA single points in our DFT code, with a search for lower electronic states and Berry phases (94 atoms): 379 s on 8 vCPUs (AMD EPYC 9755)."]}